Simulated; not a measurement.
{"formula": "SbSe2", "space_group": "C2/m", "property": "point defect", "of": {"defect": "interstitial H"}, "method": {"name": "r²SCAN+rVV10 supercell at one k-point, searched from several starting structures in PBEsol, corrected for its size, and set against HSE06's band edges", "program": "VASP 6.6.1, with our DFT code for the band edges and the permittivity, and pydefect 0.10.1 for the correction"}, "notes": ["Charges from +1 to −1 were calculated, in a supercell of 48 atoms whose images lie 11.3 Å apart. There, at one mean-value k-point, away from Γ, VASP relaxed 14 defect structures with PBEsol, and then, with r²SCAN+rVV10, the best at each charge that the defect held. A relaxation stops, often at its first step in the second functional, once it is predicted to gain under 4 meV more in the first or 8 meV in the second, and that gain is counted. One that runs out of steps may have up to 50 meV left. The size correction (after Kumagai and Oba) uses a static permittivity of 9 to over 200 by axis.", "H₂ is taken as no richer than at 1000 K and 1 bar, and all else is at 0 K.", "Only its likeliest places were calculated, so a lower one may have been missed. Only the nearest neighbours are listed, so longer bonds may be left out.", "The remaining notes are on the crystal's structure and ground state.", "Without spin–orbit coupling, a narrow gap in r²SCAN+rVV10 of a compound of Sb, Te, Hg or Tl can be too wide as well as too narrow."], "caution": "The crystal's structure or ground state is in some doubt; see the notes after the results.", "structure": {"cell": {"a": 11.287, "b": 4.031, "c": 7.951, "beta": 109.73}, "sites": [["Sb", "4i", 0.1056, 0, 0.3264], ["Se", "4i", 0.3463, 0, 0.3961], ["Se", "4i", 0.389, 0, 0.927]], "relaxed_in": "r²SCAN+rVV10", "starting_structure": "a calculated one from the Alexandria database"}, "values": {"host_band_gap_eV": 1.21, "stable_charges": [1, -1], "transition_levels": [{"charges": "+1/-1", "above_valence_band_eV": 0.56, "below_conduction_band_eV": 0.66}], "formation_energy_with_fermi_level_at_valence_band_top_eV": {"+1": 0.64, "-1": 1.75}, "formation_energy_with_fermi_level_in_mid_gap_eV": 1.15, "growth_for_these_energies": {"favours_the_defect": "most", "chemical_potentials_from_elements_at_0_K_eV": {"H": -0.71}, "in_equilibrium_with": ["H₂ gas at 1000 K and 1 bar"]}}, "ground_state": {"method": "r²SCAN+rVV10", "program": "our DFT code", "energy_above_hull_meV_per_atom": 10, "magnetic_order": "none"}, "notes_on_the_results": {"notes": ["Aligned by the mean electrostatic potential, HSE06's valence-band top lies 0.18 eV below r²SCAN+rVV10's, and its conduction-band bottom 0.14 eV above r²SCAN+rVV10's, whose gap is 0.89 eV with the supercell's settings. These values leave out spin–orbit coupling, which narrows the ground state's gap by 0.07 eV. Unless it is said below, a deep level stays put while those edges move, so its depth changes by that edge's shift.", "The level (+1/−1) takes more than one electron at once (negative U), and there the charge 0 lies 0.35 eV higher with its hole self-trapped (and its self-interaction taken out).", "At a charge of +1, it has 1 Se at 1.46 Å. At a charge of −1, it has 1 Se at 1.51 Å.", "The following capture's numbers are only for information, and aren't settled, since one of its two states is never stable. At a charge of 0 the defect can capture an electron from the conduction-band bottom, which frees 1.01 eV. The atoms then move, by 5.6 amu^½ Å in mass-weighted distance, and give 0.42 eV to phonons, so the emission peaks at 0.59 eV. Of that relaxation, 0.15 eV is the correction for the cell's size, mostly for the ions' polarisation beyond it. The motion and its forces are only those within the cell. By the forces that set off that motion, the phonons' mean energy is 51 meV, and so the Huang–Rhys factor is 8.2. That makes the band 0.34 eV wide at half its height in the cold, and 0.40 eV at 300 K. The two states' parabolas cross 0.21 eV up, which is the classical barrier to capture without light. Any error in HSE06's gap passes into these energies. This capture is at the level (0/−1), 0.20 eV above the valence-band top and 1.01 eV below the conduction-band bottom. That isn't among the levels above, since the state at a charge of 0 misses being stable by 0.35 eV where it comes nearest. In that state the hole traps itself. 46% of its orbital is on one Se, with 15% in all on two more Se nearby. The first Se's 2 bonds to Sb, of 2.67 Å, lengthen by 0.06 Å. Farther out, one H at 4.68 Å moves most, by 0.39 Å.", "H is bonded at −1 as it is at +1, so it isn't a hydride there, and the two electrons are on the host.", "With the Fermi level at the valence-band top, the formation energy is 1.55 eV at a charge of 0. By these runs that charge is never stable.", "The remaining notes are on the crystal's structure and ground state.", "The crystal lies 10 meV per atom above another structure of this formula, one built by analogy with a form of BiSe₂, in space group C2/m too but with its atoms arranged differently."], "on_the_method": {"known_error": "This sort of defect wasn't checked systematically, but donors' levels deeper than 0.1 eV were 0.4 eV from measured ones on average, and anion vacancies' 0.6 eV; formation energies were 0.5 eV off for Schottky and Frenkel pairs, nearly all in halides, and a like calculation of neutral oxygen vacancies was 0.8 eV off."}}, "run_times": {"this_property": ["Our DFT code, r²SCAN single point, 2 runs (6 atoms): 6 s (60 k-points) and 11 s (240 k-points) on 4 vCPUs (AMD EPYC).", "Our DFT code, r²SCAN single point with band energies, 5 runs (6 atoms, 60 k-points): from 6 s (bands at 11 k-points) to 11 s (bands at 114 k-points) on 4 vCPUs (AMD EPYC), summing to 42 s.", "Our DFT code, HSE06 single point with band energies (6 atoms, 108 k-points, bands at 7 k-points): 2.0 min on 16 vCPUs (AMD EPYC).", "Our DFT code, r²SCAN single point with band energies (6 atoms, 144 k-points, bands at 4 k-points): 7 s on 4 vCPUs (AMD EPYC).", "Our DFT code, r²SCAN DFPT Γ-point phonons, permittivity and Born charges with their ground state (6 atoms, 144 k-points, 450-point k-mesh for the density and further k-points of its own for the field's response): 95 s on 16 vCPUs (AMD EPYC).", "Our DFT code, r²SCAN DFPT Γ-point phonons with their ground state (6 atoms, 576 k-points): 47 s on 16 vCPUs (AMD EPYC).", "pydefect, finite-size charge corrections, 39 runs: 2 to 4 s each on 4 vCPUs (AMD EPYC), summing to 2.1 min.", "Its runs, timed or not, include those on the perfect crystal, and any on an element, but not those behind its hull of competing phases."]}}